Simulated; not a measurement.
{"formula": "Y2MoO6", "space_group": "C2/c", "property": "vacancy", "of": {"defect": "Mo vacancy", "charge": 0}, "method": {"name": "r²SCAN supercell, relaxed in a fixed cell", "program": "dft", "known_error": "In 25 pure metals the vacancy's energy was 0.3 eV from the measured one on average and up to 1.1 eV off, and five vacancies other than O's in compounds with a gap were 0.2 to 1.1 eV too low; no alloy or metallic compound was checked, and of magnetic compounds only two oxides, whose O vacancies were 0.3 and 0.9 eV too high."}, "notes": ["Those differ slightly, which adds to the error of any difference between the runs, and can by itself fail a check.", "It is in a supercell of 108 atoms that repeats every 11.0 Å.", "In the compound the chemical potential of Mo is at most its element's, and wherever it is lower, the vacancy costs less by as much.", "Only the neutral defect was calculated, though in a crystal with a gap a charged one may cost less.", "The remaining notes are on the crystal's structure and ground state.", "The gap in r²SCAN is typically 20 to 30% too narrow, by our tests."], "structure": {"cell": {"a": 16.382, "b": 11.033, "c": 5.353, "beta": 108.42}, "sites": [["Y", "4e", 0, 0.1076, 0.25], ["Y", "4e", 0, 0.6359, 0.25], ["Y", "8f", 0.1679, 0.1162, 0.8788], ["Mo", "8f", 0.1544, 0.3594, 0.4398], ["O", "8f", 0.0722, 0.2356, 0.5835], ["O", "8f", 0.08, 0.4683, 0.4872], ["O", "8f", 0.0917, 0.0187, 0.0784], ["O", "8f", 0.1061, 0.2799, 0.1339], ["O", "8f", 0.2279, 0.2963, 0.7411], ["O", "8f", 0.2354, 0.448, 0.3642]], "relaxed_in": "r²SCAN", "starting_structure": "a measured one from the Crystallography Open Database"}, "values": {"formation_energy_with_its_atom_put_in_its_element_eV": 12.11, "the_same_with_no_atom_moved_eV": 17.62, "element_as": "bcc Mo (space group Im-3m)", "change_of_net_moment_muB": null}, "ground_state": {"method": "r²SCAN", "program": "dft", "energy_above_hull_meV_per_atom": 0, "magnetic_order": "none"}, "notes_on_the_results": {"notes": ["Relaxing moves the nearest atoms: 4 O by between 0.27 Å inwards and 0.05 Å outwards. That counts only the distance from the site, and the whole move is up to 1.18 Å. The distances that shorten by 0.4 Å or more, to under 3.6 Å, are 1 O–O from 2.65 to 1.32 Å, 1 O–O from 2.93 to 1.32 Å, 1 Mo–O from 2.96 to 2.46 Å, 2 O–Y from 4.29 to 3.26 Å, 1 O–Y from 4.06 to 3.29 Å, 1 O–Y from 3.92 to 3.34 Å and 14 more, which may include new bonds.", "It has a moment of 2.00 μB. A state with another net moment lies within 0.01 eV of this one, so its moment is unsure. The crystal's gap in r²SCAN is 2.39 eV, and the vacancy leaves 1.0 electrons in it, about 0.4 eV above the valence band, and 2.0 empty states in it, about 1.7 eV above the valence band.", "A learned potential (PET-OMat) gave DFT its first guess. It also pushed the atoms around this vacancy to look for other minima, and found 12 low ones, of which DFT took the eight lowest. None of those led DFT to a clearly lower form. Six further starting structures for DFT had a new bond or two between the vacancy's anions. Those gave no clearly lower form. The lowest form with a new pair of O that had no moment was also relaxed with spin started on those atoms. As that spin died, it was relaxed again with its net moment held at first. That gave the lowest form. Each guess in which two O had paired was also relaxed with spin on them from its first step. One of those ended at about the lowest form's energy and moment. Such a search can miss a still lower form. Also relaxed: the same site from a pushed guess, 0.57 eV higher (its largest move is O's 1.44 Å, its shortest new contact is O–O at 1.34 Å and its highest filled level lies about 0.5 eV above the valence band); the same site from another pushed guess, 0.82 eV higher (its largest move is O's 2.15 Å and its shortest new contact is O–O at 1.34 Å); the same site from another pushed guess, 0.86 eV higher (its largest move is O's 1.68 Å and its shortest new contact is O–O at 1.34 Å); the same site from another pushed guess, 0.89 eV higher; the same site from another pushed guess, 0.93 eV higher; the same site from another pushed guess, 1.16 eV higher; the same site from the undistorted crystal, 1.22 eV higher; the same site from a starting structure with bonded anions, 1.25 eV higher; the same site from a starting structure with bonded anions, 1.29 eV higher; the same site from a starting structure with spin from the first step on a guess's pair of O, 1.55 eV higher; the same site from a starting structure with bonded anions, 1.58 eV higher; the same site from another pushed guess, 1.93 eV higher. Part of that comparison is only on the relaxation's coarser k-points."]}, "run_times": {"this_property": ["The learned potential PET-OMat, relaxations of a supercell with a vacancy (107 atoms, 1 defect position): 2.8 min on 16 vCPUs (Intel Xeon).", "r²SCAN relaxation in a fixed cell, 33 runs (107 atoms, 4 k-points): from 43 s (spin-polarised, 2 steps) to 8.2 min (spin-polarised, 22 steps) on 16 vCPUs, summing to 76 min.", "r²SCAN relaxation in a fixed cell (108 atoms, 4 k-points, 6 steps): 4.5 min on 4 vCPUs (Intel Xeon).", "r²SCAN single point, 30 runs: from 12 s (36 atoms, 48 k-points) to 2.6 min (107 atoms, 16 k-points, spin-polarised) on 16 vCPUs, summing to 28 min.", "r²SCAN single point, 7 runs: from 25 s (36 atoms, 12 k-points) to 8.8 min (107 atoms, 4 k-points, spin-polarised) on 4 vCPUs (Intel Xeon), summing to 23 min.", "r²SCAN single point (107 atoms, 4 k-points, spin-polarised): 5.7 min on 16 vCPUs (AMD EPYC).", "Together these used 32 vCPU-hours.", "Its runs, timed or not, include those on the perfect crystal, but not any shared ones behind its element's energy."]}}